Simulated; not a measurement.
{"formula": "NaLaS2", "space_group": "R-3m", "property": "band gap", "method": {"name": "HSE06, without phonons or spin–orbit coupling, but for the values that name the coupling", "program": "dft", "known_error": "In our tests on 150 semiconductors to which it gave 1 to 4 eV, HSE06 missed the measured gap by 0.3 eV on average, and was up to about 1 eV too narrow in ionic ones."}, "notes": ["HSE06's band edges were sought on its k-mesh, at points where the ground state's bands lie at or near their edges, and where its own levels pointed to a narrower gap. So a place that symmetry doesn't fix is usually taken from those bands, and is only rough.", "Coordinates of k are in the reciprocal axes of the conventional cell."], "structure": {"cell": {"a": 4.208, "c": 19.646}, "sites": [["Na", "3a", 0, 0, 0], ["La", "3b", 0, 0, 0.5], ["S", "6c", 0, 0, 0.2464]], "relaxed_in": "r²SCAN+rVV10", "starting_structure": "a calculated one from the Alexandria database"}, "values": {"band_gap_eV": 3.33, "gap_type": "indirect", "valence_top_at": "near k = (0.08, 0.08, 0)", "conduction_bottom_at": "zone-boundary point k = (0, 0.5, 1)", "least_direct_gap_eV": 3.81, "least_direct_gap_at": "zone-boundary point k = (0, 0.5, 1)", "band_gap_with_spin_orbit_eV": 3.33}, "ground_state": {"method": "r²SCAN+rVV10", "program": "dft", "energy_above_hull_meV_per_atom": 0, "band_gap_eV": 2.84, "magnetic_order": "none"}, "notes_on_the_results": {"notes": ["Spin–orbit coupling doesn't change the gap in r²SCAN on this structure, and so is taken not to change HSE06's."]}, "run_times": {"this_property": ["HSE06 single point with band energies (4 atoms, 108 k-points, bands at 4 k-points): 9 s on 16 vCPUs (Intel Xeon).", "r²SCAN single point, 2 runs (4 atoms): 3 s (108 k-points) and 5 s (392 k-points) on 4 vCPUs (AMD EPYC).", "r²SCAN single point with band energies, 2 runs (4 atoms, 108 k-points): 3 s (bands at 27 k-points) and 4 s (bands at 69 k-points) on 4 vCPUs (AMD EPYC).", "r²SCAN+SOC single point with band energies (4 atoms, 108 k-points, with a search for the band edges over many further k-points): 6 s on 16 vCPUs (Intel Xeon).", "Together these used 5.0 vCPU-minutes.", "Of these, the runs added for a study of the band edges with spin–orbit coupling (methods run: r²SCAN, r²SCAN+SOC) used 2.6 vCPU-minutes.", "A calculation may also rest on runs that weren't added for it."]}}